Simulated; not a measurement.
{"material": "amorphous SiO₂/largely crystalline HfO₂ with an oxide layer of 75% Sc and 25% Nb", "family": "dipole layers between amorphous silica and largely crystalline hafnia", "design": {"dopant": "Sc", "codopant": "Nb", "share": 25}, "added_cations_1e14_per_cm2": {"Nb": 1.81, "Sc": 5.44}, "method": "Learned potentials made this structure. NEP89 quenched the two films, and PET-MAD relaxed them, and then, with every mass set to 25 u, melted the middle of the stack at 5000 K, held it at 3200 K for 4.5 ps, cooled it to 1400 K in 9 ps and then to 100 K, and relaxed it. r²SCAN at 500 eV (PAW, Γ point, dipole correction) then relaxed it for up to 12 steps, towards 0.12 eV/Å. Atoms tagged 0 stayed where the potentials put them, and those tagged 2 moved as one body. The undoped stacks' and crystalline oxides' values were calculated beforehand in the DFT code, with the same PAW files. A threshold shift is the vacuum step of a blank, which is the same stack with a layer of HfO₂, less this stack's.", "check_against_measurements": "This method missed its check: for six elements, differences between mean shifts were 0.32 V off, where 0.25 was allowed and predicting no change gives 0.44. That supports a large change's direction, and not its size. The other quantities are unchecked. No measured shift was compared for Nb. Measured with Sc alone, in other stacks: −0.05 V for a whole film of its oxide, with fixed charge taken out (Adachi et al., ECS Transactions 11(4), 157, 2007).", "limits": "There is no silicon channel, gate metal or fixed charge, and the layer was put at the interface by hand. The potentials have no explicit long-range electrostatics. PET-MAD's energies favour large dipoles more than r²SCAN's do, so it probably exaggerates differences between layers. The slab's free faces can set its gap. The melt's height is fixed by an assumed volume for each oxide, which the added thickness mostly repeats.", "note": "This is one small glass. Its step scatters from glass to glass by 0.6 to 1.2 V, depending on the layer, so only the mean of many is a prediction. A state's shares are as the DFT code divides it among the atoms, and another division would give other shares.", "zero_of_the_shifts": "The blank only adds HfO₂ to HfO₂, which should shift nothing, yet its vacuum step lies 0.26 ± 0.05 V from that of the stack with no layer, for an unknown cause. So the zero of these shifts is unsure by about that much, and those from the blank were mostly more negative than the measured ones. This layer's mean shift is negative from the blank and positive from the stack with no layer, so the calculation doesn't show which way it moves a threshold.", "threshold_shift_of_all_cells_V": {"mean": -0.209, "standard_error": 0.058, "cells": 128, "mean_from_the_stack_with_no_layer": 0.055}, "r2SCAN": {"vacuum_step_hafnia_less_silica_eV": -0.613, "slab_gap_eV": 3.902, "highest_filled_state_shares": {"Si": 0.0, "O": 0.95, "Hf": 0.05, "Nb": 0.01, "Sc": 0.0}, "lowest_empty_state_shares": {"Si": 0.46, "O": 0.53, "Hf": 0.0, "Nb": 0.0, "Sc": 0.0}, "threshold_shift_V": -0.783, "largest_force_left_eV_per_angstrom": 0.113, "dopants": {"Nb": {"effective_coordination_number": 3.87, "oxygen_bond_angstrom": 1.855, "share_of_its_oxygens_on_Si": 0.0, "share_of_its_oxygens_on_Hf": 0.5}, "Sc": {"effective_coordination_number": 4.66, "oxygen_bond_angstrom": 2.055, "share_of_its_oxygens_on_Si": 0.31, "share_of_its_oxygens_on_Hf": 0.65}}, "Si_O_Si_bridges": 44, "oxygens_on_one_Si": 8, "O_O_bonds": 0}, "structure_from_the_learned_potentials": {"cell_angstrom": [10.5, 10.5, 29.0], "elements": "Si O O Si O O O O O O O O O O Si O O O O Si O Si O Si O O O Si O O Si O Si Si O O O O O Si O O Si Si Si Si Si O O O O O O Si Si O O O Si Si Si Si O O O O O O Si Si O O O O Hf O O Hf Hf O O Hf O O O O O Hf Hf O O Hf Hf O O Hf O O O O O Hf O O O Hf Hf Hf O O Hf O O O Hf O O O O O O O O Hf O Hf Hf Hf Hf O O O O O O O O Hf Hf Hf Hf O O O O Nb Sc O O O Sc O O O Nb O O Sc O O O Sc Sc O Sc O", "tags": "1001111100110100100000001010110110011001000101000001100100111100111110012212212222211111122211212111212122211212122211221122112121112212122211111111111111111111111111", "positions_angstrom": [[6.064, 5.246, 9.82], [6.033, 1.217, 6.365], [3.886, 8.082, 8.681], [5.462, 4.445, 12.5], [1.239, 0.764, 11.988], [4.773, 3.916, 16.117], [10.239, 0.139, 9.958], [7.128, 4.021, 9.733], [4.447, 2.524, 8.092], [1.002, 2.716, 5.328], [2.077, 3.152, 12.342], [8.394, 2.136, 11.129], [8.086, 0.843, 8.051], [1.534, 7.715, 9.814], [3.244, 1.565, 8.622], [6.092, 9.52, 7.897], [0.133, 4.652, 14.805], [9.304, 9.105, 8.1], [6.905, 5.936, 6.094], [1.547, 9.244, 5.932], [5.449, 5.414, 8.344], [9.769, 4.477, 8.561], [0.288, 3.91, 7.461], [2.596, 6.413, 6.055], [6.508, 0.378, 12.314], [10.462, 9.365, 5.653], [7.774, 10.165, 10.232], [6.982, 0.121, 7.068], [9.597, 7.077, 10.435], [4.954, 4.918, 10.983], [2.14, 1.703, 5.943], [9.44, 1.984, 16.645], [8.243, 6.638, 11.257], [4.805, 9.402, 8.868], [7.857, 9.764, 5.999], [9.67, 3.875, 9.962], [1.116, 6.237, 12.026], [8.753, 5.523, 7.871], [1.642, 5.239, 5.457], [2.473, 1.766, 11.665], [5.622, 3.816, 6.193], [9.032, 7.354, 6.036], [8.516, 5.862, 6.307], [7.904, 0.674, 11.508], [4.952, 2.414, 6.541], [0.043, 10.313, 11.558], [9.152, 8.893, 6.465], [4.192, 6.049, 6.036], [2.104, 0.169, 5.391], [2.278, 7.878, 5.35], [9.487, 4.816, 5.446], [2.705, 1.964, 10.064], [0.468, 8.802, 11.88], [5.515, 5.344, 6.708], [2.284, 7.912, 8.432], [5.053, 9.625, 10.481], [2.138, 6.531, 7.61], [2.01, 1.713, 7.579], [8.905, 10.332, 9.073], [0.57, 7.392, 11.079], [3.855, 3.46, 14.823], [7.999, 3.733, 11.106], [3.814, 0.082, 8.459], [1.738, 9.137, 7.536], [8.579, 5.134, 11.788], [1.58, 4.527, 17.653], [6.944, 6.562, 10.246], [3.832, 0.936, 12.111], [4.949, 10.297, 11.962], [0.465, 4.179, 5.871], [3.65, 2.209, 5.594], [4.91, 9.207, 13.172], [7.5, 10.006, 23.605], [2.252, 2.994, 23.622], [9.542, 8.489, 19.619], [2.252, 9.999, 23.61], [4.695, 6.491, 23.672], [2.425, 8.247, 19.485], [6.124, 2.995, 22.131], [9.939, 2.998, 23.668], [7.499, 3.002, 23.599], [0.879, 10.0, 22.139], [9.941, 6.502, 23.662], [3.64, 3.219, 19.768], [3.269, 10.147, 19.407], [1.32, 10.075, 15.674], [3.956, 5.34, 18.418], [5.034, 3.398, 18.299], [7.998, 4.878, 19.503], [2.252, 6.502, 23.621], [4.696, 2.989, 23.666], [0.881, 3.001, 22.148], [2.265, 4.754, 19.534], [1.498, 1.523, 17.868], [10.265, 4.749, 21.853], [2.676, 0.727, 16.396], [2.288, 8.247, 21.659], [6.413, 7.919, 14.964], [6.075, 10.39, 20.015], [6.799, 1.008, 17.675], [7.536, 8.249, 21.654], [8.019, 8.306, 16.442], [10.263, 8.251, 21.847], [1.405, 6.518, 20.067], [2.291, 4.752, 21.666], [8.794, 8.25, 23.236], [3.544, 1.242, 23.244], [7.64, 1.304, 19.588], [4.649, 6.694, 16.336], [7.538, 4.757, 21.65], [2.597, 1.527, 19.534], [4.695, 9.992, 23.669], [9.033, 6.535, 19.664], [9.941, 10.0, 23.662], [8.791, 1.25, 23.233], [7.535, 1.25, 21.647], [4.551, 3.41, 13.375], [7.861, 4.758, 14.833], [10.264, 1.253, 21.849], [5.008, 1.243, 21.847], [1.888, 7.468, 17.665], [4.15, 9.777, 16.375], [5.013, 4.746, 21.856], [3.544, 8.241, 23.244], [6.25, 2.905, 19.919], [5.751, 6.715, 18.229], [8.791, 4.749, 23.236], [2.803, 5.876, 16.536], [6.126, 9.995, 22.136], [1.092, 3.069, 19.958], [6.54, 4.667, 18.061], [4.372, 8.056, 18.897], [2.288, 1.254, 21.659], [5.012, 8.243, 21.854], [8.882, 2.944, 19.42], [7.501, 6.501, 23.615], [9.611, 7.242, 15.455], [0.882, 6.5, 22.144], [6.13, 6.496, 22.141], [3.547, 4.743, 23.249], [5.102, 9.992, 18.369], [6.373, 6.288, 20.028], [7.436, 6.46, 16.811], [2.782, 4.716, 14.794], [6.994, 2.212, 14.989], [7.876, 1.205, 16.057], [6.168, 5.67, 15.265], [2.41, 7.377, 15.175], [6.774, 3.565, 12.224], [0.83, 9.468, 19.921], [1.38, 4.738, 13.234], [8.741, 10.224, 19.728], [9.331, 4.694, 17.574], [3.105, 2.064, 15.076], [9.258, 5.344, 15.793], [9.656, 8.652, 17.614], [7.943, 7.702, 12.413], [4.286, 8.301, 15.002], [9.13, 0.053, 12.403], [4.164, 1.488, 17.958], [6.601, 8.641, 17.839], [0.805, 8.302, 16.134], [10.457, 3.036, 18.046], [8.042, 9.963, 15.175], [7.079, 9.007, 13.485], [5.523, 5.764, 13.428]]}, "structure_after_r2SCAN": {"cell_angstrom": [10.5, 10.5, 29.0], "elements": "Si O O Si O O O O O O O O O O Si O O O O Si O Si O Si O O O Si O O Si O Si Si O O O O O Si O O Si Si Si Si Si O O O O O O Si Si O O O Si Si Si Si O O O O O O Si Si O O O O Hf O O Hf Hf O O Hf O O O O O Hf Hf O O Hf Hf O O Hf O O O O O Hf O O O Hf Hf Hf O O Hf O O O Hf O O O O O O O O Hf O Hf Hf Hf Hf O O O O O O O O Hf Hf Hf Hf O O O O Nb Sc O O O Sc O O O Nb O O Sc O O O Sc Sc O Sc O", "tags": "1001111100110100100000001010110110011001000101000001100100111100111110012212212222211111122211212111212122211212122211221122112121112212122211111111111111111111111111", "positions_angstrom": [[6.109, 5.214, 9.792], [6.033, 1.217, 6.365], [3.886, 8.082, 8.681], [5.536, 4.348, 12.438], [1.246, 0.724, 11.984], [4.954, 3.721, 16.014], [10.251, 0.116, 9.953], [7.186, 4.0, 9.671], [4.447, 2.524, 8.092], [1.002, 2.716, 5.328], [2.153, 3.088, 12.354], [8.45, 2.094, 11.054], [8.086, 0.843, 8.051], [1.559, 7.754, 9.824], [3.244, 1.565, 8.622], [6.092, 9.52, 7.897], [0.328, 4.542, 14.759], [9.304, 9.105, 8.1], [6.905, 5.936, 6.094], [1.547, 9.244, 5.932], [5.449, 5.414, 8.344], [9.769, 4.477, 8.561], [0.288, 3.91, 7.461], [2.596, 6.413, 6.055], [6.527, 0.375, 12.28], [10.462, 9.365, 5.653], [7.791, 10.135, 10.223], [6.982, 0.121, 7.068], [9.654, 7.009, 10.37], [5.008, 4.85, 10.945], [2.14, 1.703, 5.943], [9.633, 1.994, 16.381], [8.3, 6.597, 11.21], [4.805, 9.402, 8.868], [7.857, 9.764, 5.999], [9.708, 3.833, 9.945], [1.176, 6.215, 11.993], [8.753, 5.523, 7.871], [1.642, 5.239, 5.457], [2.504, 1.695, 11.671], [5.622, 3.816, 6.193], [9.032, 7.354, 6.036], [8.516, 5.862, 6.307], [7.919, 0.665, 11.484], [4.952, 2.414, 6.541], [0.046, 10.28, 11.551], [9.152, 8.893, 6.465], [4.192, 6.049, 6.036], [2.104, 0.169, 5.391], [2.278, 7.878, 5.35], [9.487, 4.816, 5.446], [2.723, 1.932, 10.075], [0.439, 8.763, 11.879], [5.515, 5.344, 6.708], [2.284, 7.912, 8.432], [5.089, 9.589, 10.467], [2.138, 6.531, 7.61], [2.01, 1.713, 7.579], [8.913, 10.331, 9.07], [0.597, 7.366, 11.065], [4.013, 3.266, 14.734], [8.082, 3.699, 11.036], [3.814, 0.082, 8.459], [1.738, 9.137, 7.536], [8.628, 5.1, 11.746], [1.831, 4.313, 17.548], [6.987, 6.528, 10.22], [3.836, 0.822, 12.103], [4.999, 10.235, 11.954], [0.465, 4.179, 5.871], [3.65, 2.209, 5.594], [5.034, 9.116, 13.133], [7.778, 9.804, 23.48], [2.53, 2.793, 23.497], [9.79, 8.282, 19.519], [2.53, 9.798, 23.485], [4.974, 6.29, 23.546], [2.668, 8.054, 19.367], [6.403, 2.794, 22.006], [10.218, 2.797, 23.543], [7.778, 2.801, 23.474], [1.158, 9.799, 22.014], [10.219, 6.3, 23.537], [3.893, 3.005, 19.651], [3.49, 9.951, 19.223], [1.566, 9.851, 15.587], [4.2, 5.14, 18.328], [5.283, 3.198, 18.188], [8.24, 4.664, 19.372], [2.53, 6.3, 23.496], [4.974, 2.788, 23.541], [1.16, 2.8, 22.022], [2.521, 4.548, 19.429], [1.717, 1.326, 17.738], [10.543, 4.548, 21.728], [2.916, 0.512, 16.298], [2.566, 8.046, 21.534], [6.617, 7.788, 14.872], [6.312, 10.211, 19.884], [7.052, 0.878, 17.55], [7.815, 8.048, 21.529], [8.258, 8.145, 16.327], [10.541, 8.05, 21.722], [1.658, 6.316, 19.945], [2.569, 4.551, 21.541], [9.073, 8.049, 23.111], [3.822, 1.041, 23.119], [7.895, 1.106, 19.466], [4.88, 6.503, 16.256], [7.816, 4.556, 21.525], [2.827, 1.33, 19.4], [4.973, 9.791, 23.544], [9.248, 6.337, 19.569], [10.219, 9.799, 23.537], [9.069, 1.048, 23.108], [7.813, 1.049, 21.522], [4.664, 3.255, 13.267], [8.033, 4.499, 14.784], [10.542, 1.052, 21.724], [5.286, 1.042, 21.722], [2.138, 7.267, 17.551], [4.395, 9.565, 16.272], [5.292, 4.545, 21.731], [3.822, 8.04, 23.119], [6.53, 2.742, 19.8], [5.993, 6.536, 18.126], [9.07, 4.548, 23.111], [3.036, 5.67, 16.463], [6.404, 9.794, 22.011], [1.344, 2.867, 19.839], [6.777, 4.478, 17.9], [4.622, 7.863, 18.805], [2.566, 1.053, 21.534], [5.29, 8.042, 21.728], [9.146, 2.723, 19.26], [7.78, 6.3, 23.49], [9.799, 7.058, 15.329], [1.16, 6.299, 22.019], [6.409, 6.295, 22.016], [3.825, 4.542, 23.124], [5.343, 9.792, 18.245], [6.615, 6.068, 19.905], [7.676, 6.284, 16.668], [2.954, 4.522, 14.737], [7.078, 1.956, 14.811], [8.085, 1.101, 15.908], [6.369, 5.469, 15.185], [2.617, 7.136, 15.058], [6.862, 3.506, 12.152], [1.087, 9.279, 19.806], [1.553, 4.722, 13.207], [8.978, 10.014, 19.578], [9.585, 4.565, 17.522], [3.286, 1.862, 14.98], [9.412, 5.172, 15.733], [9.9, 8.423, 17.507], [8.048, 7.68, 12.348], [4.486, 8.084, 14.907], [9.133, 0.038, 12.393], [4.395, 1.297, 17.832], [6.856, 8.448, 17.739], [1.024, 8.076, 16.017], [10.706, 2.854, 17.888], [8.264, 9.826, 15.111], [7.206, 8.982, 13.444], [5.595, 5.643, 13.4]]}, "run_times": ["melt and quench of 2 cells with the learned potential PET-MAD, 64 runs (166 atoms): 2,977 to 4,756 s each on 4 vCPUs (AMD EPYC, Intel Xeon).", "r²SCAN relaxation, 128 runs (166 atoms): 106 to 1,069 s each on 16 vCPUs (AMD EPYC, Intel Xeon).", "HSE06 single point, 4 runs (166 atoms): 467 to 502 s each on 16 vCPUs (AMD EPYC)."]}